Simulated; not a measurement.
{"formula": "Ti4MnFe3", "space_group": "P4/mmm", "property": "relaxed structure and formation energy", "method": {"name": "r²SCAN", "program": "dft", "known_error": "On magnetic metals in our tests, it missed measured formation enthalpies by 0.08 eV per atom and volumes by 2% on average. Its competing phases and elements may have used any of our builds. Put on one zero, their energies agreed within 0.13 meV per atom in nine of ten, but about one magnetic run in fifty ended in another state."}, "notes": ["A learned potential took the relaxation's first steps, and DFT finished it. No distortion of lower symmetry was looked for, except any that an order of spins or orbitals brings, so the crystal may be unstable against one.", "The hull is built from a list of measured and predicted phases of these elements, in the same method. Most of those were relaxed by a learned potential and then loosely by DFT, which in a few left the potential's cell as it was.", "In our tests the cohesive energies of 22 transition metals missed by 0.4 eV per atom on average, and a compound carries its elements' errors in proportion.", "The states at the Fermi level are averaged over about 0.1 eV.", "A label such as Ti1 counts that element's sites, in the structure's order.", "The formation energy is relative to ω-Ti (lower in r²SCAN than its usual form), antiferromagnetic δ-Mn (lower in r²SCAN than its usual form) and ferromagnetic bcc Fe.", "Our list of phases has no other structure of this formula, so none was compared.", "r²SCAN puts the magnetic metals Cr, Fe and Co too low in energy beside many of their compounds, so one that has been made can seem unstable, most of all where that element is among its competing phases. In our tests, the formation energies of CoSb, Co₂P, Zr₂Co, HfCo₂, FeGe, FeSi and Cr₃Si lay about 0.1 to 0.2 eV per atom above measured ones, but those of Pt's alloys with Cr or Fe (CrPt₃, FePt, FePt₃ and Fe₃Pt) lay about as far below.", "r²SCAN can give a metal moments that are too large, or that the real one lacks, and can choose the wrong order."], "caution": "Some of these results are doubtful; see the notes after them.", "values": {"formation_energy_eV_per_atom": -0.198, "energy_above_hull_meV_per_atom": 8, "cohesive_energy_eV_per_atom": 4.69, "band_gap_eV": 0.0, "states_at_fermi_level_per_eV_per_atom": 0.34, "unenhanced_sommerfeld_coefficient_mJ_per_K2_per_mol_of_atoms": 0.8, "density_g_per_cm3": 6.69, "volume_Å3_per_atom": 12.83, "magnetic_order": "antiferromagnetic", "kind_of_order_is_decided_in_this_method": false, "net_moment_μB_per_formula_unit": 0.0, "dimensions_of_bonding": 3, "is_polar": false, "nearest_neighbours_Å": {"Ti–Fe": 2.54, "Ti–Mn": 2.57}, "neighbours": {"Ti1": "4 Fe at 2.56 Å, 4 Mn at 2.57 Å and 6 Ti (4 at 2.94, 1 at 2.95 and 1 at 3.00 Å)", "Ti2": "8 Fe (4 at 2.54 and 4 at 2.55 Å) and 6 Ti (4 at 2.94 and 2 at 2.95 Å)", "Mn": "8 Ti at 2.57 Å, 4 Mn at 2.94 Å and 2 Fe at 3.00 Å", "Fe1": "8 Ti at 2.55 Å and 6 Fe (2 at 2.92 and 4 at 2.94 Å)", "Fe2": "8 Ti (4 at 2.54 and 4 at 2.56 Å), 5 Fe (1 at 2.92 and 4 at 2.94 Å) and 1 Mn at 3.00 Å"}, "lowest_mixture_of_other_formulas": [{"formula": "Ti6MnFe5", "space_group": "Cmmm", "share_of_atoms": 0.9, "formation_energy_eV_per_atom": -0.215, "structure_is_from": "Alexandria"}, {"formula": "TiMn", "space_group": "Pm-3m", "share_of_atoms": 0.1, "formation_energy_eV_per_atom": -0.124, "structure_is_by_analogy": true}], "energy_above_that_mixture_meV_per_atom": 8}, "structure": {"cell": {"a": 2.945, "c": 11.838}, "sites": [["Ti", "2g", 0, 0, 0.1268], ["Ti", "2g", 0, 0, 0.3756], ["Mn", "1c", 0.5, 0.5, 0], ["Fe", "1d", 0.5, 0.5, 0.5], ["Fe", "2h", 0.5, 0.5, 0.2533]], "relaxed_in": "r²SCAN", "before_relaxation": {"source": "a calculated one from the Alexandria database", "space_group": "P4/mmm", "cell": {"a": 2.955, "c": 11.843}, "sites": [["Ti", "2g", 0, 0, 0.124], ["Ti", "2g", 0, 0, 0.3747], ["Mn", "1c", 0.5, 0.5, 0], ["Fe", "1d", 0.5, 0.5, 0.5], ["Fe", "2h", 0.5, 0.5, 0.2527]]}}, "notes_on_the_results": {"notes": ["The relaxed crystal is itself among the listed phases, one from Alexandria.", "The magnetic order is undecided, since the lowest states are too close to rank with confidence."]}, "run_times": {"relaxation_and_ground_state": ["The learned potential PET-OMat, first guess at the structure, which DFT may not use (8 atoms): 11 s on 4 vCPUs (AMD EPYC).", "r²SCAN single point, 15 runs: from 9 s (8 atoms, 484 k-points, light settings) to 46 s (8 atoms, 1,152 k-points, spin-polarised) on 4 vCPUs (AMD EPYC), summing to 5.7 min.", "r²SCAN single point (16 atoms, 576 k-points, spin-polarised): 30 s on 16 vCPUs (AMD EPYC).", "r²SCAN relaxation, 6 runs: from 10 s (8 atoms, 1,152 k-points, 4 steps) to 46 s (16 atoms, 576 k-points, spin-polarised, 4 steps) on 16 vCPUs (AMD EPYC), summing to 2.6 min.", "r²SCAN relaxation (8 atoms, 392 k-points, 5 steps): 16 s on 4 vCPUs (AMD EPYC).", "r²SCAN single point, 3 runs (spin-polarised, light settings): from 43 s (8 atoms, 484 k-points) to 2.9 min (16 atoms, 196 k-points) on 4 vCPUs (AMD EPYC), summing to 4.3 min.", "r²SCAN single point, 7 runs (16 atoms, 256 k-points, spin-polarised, light settings): 30 to 99 s each on 16 vCPUs (AMD EPYC), summing to 5.9 min.", "r²SCAN single point with band energies (16 atoms, 576 k-points, bands at 126 k-points, spin-polarised): 54 s on 16 vCPUs (AMD EPYC).", "Together these used 3.4 vCPU-hours."]}}